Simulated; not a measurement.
{"material": "amorphous SiO₂/largely crystalline HfO₂ with an oxide layer of Li, at 10.9×10¹⁴ cations/cm²", "family": "thinner and thicker dipole layers between amorphous silica and largely crystalline hafnia", "design": {"dopant": "Li", "codopant": null, "share": 50, "cations": 12}, "added_cations_1e14_per_cm2": {"Li": 10.88}, "method": "Learned potentials made this structure. NEP89 quenched the two films, and PET-MAD relaxed them, and then, with every mass set to 25 u, melted the middle of the stack at 5000 K, held it at 3200 K for 4.5 ps, cooled it to 1400 K in 9 ps and then to 100 K, and relaxed it. r²SCAN at 500 eV (PAW, Γ point, dipole correction) then relaxed it for up to 12 steps, towards 0.12 eV/Å. Atoms tagged 0 stayed where the potentials put them, and those tagged 2 moved as one body. The undoped stacks' and crystalline oxides' values were calculated beforehand in the DFT code, with the same PAW files. A threshold shift is the vacuum step of a blank, which is the same stack with a layer of HfO₂, less this stack's. The blank's layer has as many cations as this one. What HSE06 adds to the blank is taken from a blank with eight. No cell was tested for whether bonds still join the silica to the hafnia.", "check_against_measurements": "At this dose the method failed its check. With La, Al and Y, mean shifts from the blank were 0.37 V off, where predicting no shift gives 0.29, though the three came out in the measured order. From the stack with no layer, which wasn't the check's zero, they were 0.20 V off. The measured values were interpolated or scaled from other doses, and the other elements and quantities are unchecked at this one. No measured shift was compared for Li.", "limits": "There is no silicon channel, gate metal or fixed charge, and the layer was put at the interface by hand. The potentials have no explicit long-range electrostatics. PET-MAD's energies favour large dipoles more than r²SCAN's do, so it probably exaggerates differences between layers. The slab's free faces can set its gap. The melt's height is fixed by an assumed volume for each oxide, which the added thickness mostly repeats.", "note": "This is one small glass. Its step scatters from glass to glass by 0.6 to 1.2 V, depending on the layer, so only the mean of many is a prediction. A state's shares are as the DFT code divides it among the atoms, and another division would give other shares.", "zero_of_the_shifts": "The blank only adds HfO₂ to HfO₂, which should shift nothing, yet its vacuum step lies 0.41 ± 0.05 V from that of the stack with no layer, for an unknown cause. So the zero of these shifts is unsure by about that much, and those from the blank were mostly more negative than the measured ones.", "threshold_shift_of_all_cells_V": {"mean": -1.073, "standard_error": 0.085, "cells": 125, "mean_from_the_stack_with_no_layer": -0.671}, "r2SCAN": {"vacuum_step_hafnia_less_silica_eV": -0.883, "slab_gap_eV": 4.358, "highest_filled_state_shares": {"O": 0.95, "Si": 0.0, "Hf": 0.04, "Li": 0.01}, "lowest_empty_state_shares": {"O": 0.39, "Si": 0.0, "Hf": 0.61, "Li": 0.0}, "threshold_shift_V": -0.259, "largest_force_left_eV_per_angstrom": 0.069, "dopants": {"Li": {"effective_coordination_number": 3.33, "oxygen_bond_angstrom": 1.985, "share_of_its_oxygens_on_Si": 0.47, "share_of_its_oxygens_on_Hf": 0.74}}, "Si_O_Si_bridges": 43, "oxygens_on_one_Si": 11, "O_O_bonds": 0}, "structure_from_the_learned_potentials": {"cell_angstrom": [10.5, 10.5, 28.0], "elements": "O O O O O O Si O Si Si Si O O O O O Si Si Si O O O O O O Si Si Si O O O Si O O O O Si O O O O Si O O O O Si Si O O Si Si O O Si O O O O O Si Si Si Si O O O Si O O O Si O O Hf O O Hf O Hf O O O Hf O Hf O O O O Hf O Hf Hf Hf Hf O O O O O O Hf O O O Hf O Hf O O O O Hf O O Hf Hf O O O Hf O O Hf O Hf O O O Hf Hf O O O Hf Hf O O O O Hf O O O O Li Li O Li Li Li Li Li Li Li Li O Li O O Li", "tags": "101110011011010001010010011000100001011110010000100011110011111001010101211122122221221112212111211211222111121122221212211221122111221221112221111111111111111111", "positions_angstrom": [[3.888, 7.544, 9.942], [5.072, 6.774, 6.492], [5.308, 9.55, 9.789], [3.018, 4.444, 15.676], [6.507, 3.938, 11.843], [7.881, 7.636, 6.154], [1.552, 8.604, 6.497], [7.746, 10.274, 9.465], [3.134, 6.158, 9.63], [4.148, 9.952, 6.329], [0.142, 9.421, 14.031], [1.088, 5.215, 12.28], [2.979, 3.093, 6.399], [1.755, 2.21, 15.148], [3.766, 5.393, 8.221], [9.77, 1.144, 8.586], [4.413, 2.364, 6.63], [6.298, 8.526, 12.36], [8.202, 1.289, 8.99], [3.372, 5.038, 10.867], [1.189, 4.68, 7.981], [5.832, 3.13, 6.322], [2.29, 8.726, 11.437], [2.469, 7.542, 7.361], [9.342, 5.638, 5.433], [10.199, 5.643, 11.521], [3.897, 9.13, 10.639], [9.357, 4.074, 5.88], [6.7, 7.83, 8.346], [0.802, 9.751, 7.36], [1.524, 6.452, 9.601], [0.252, 5.694, 8.842], [4.373, 0.968, 5.782], [9.897, 6.681, 7.841], [2.63, 5.498, 5.898], [7.097, 8.177, 10.973], [3.447, 0.871, 8.783], [8.043, 2.449, 10.149], [0.438, 9.684, 9.865], [4.462, 2.259, 14.882], [8.298, 2.233, 12.792], [7.42, 2.819, 6.602], [1.883, 1.278, 8.6], [9.006, 4.662, 12.158], [0.444, 3.66, 5.792], [4.423, 2.023, 8.219], [1.805, 4.212, 6.524], [0.62, 0.262, 8.6], [7.233, 9.582, 13.172], [3.784, 10.035, 7.922], [9.432, 7.019, 6.301], [6.34, 7.835, 6.768], [2.994, 3.642, 13.151], [9.922, 5.049, 10.016], [6.747, 8.951, 9.57], [6.801, 0.906, 15.38], [8.34, 2.939, 5.194], [7.462, 1.465, 7.535], [5.383, 5.391, 14.889], [3.374, 0.234, 10.301], [3.075, 3.108, 14.741], [7.948, 3.292, 11.629], [4.775, 6.666, 14.11], [3.541, 6.37, 6.947], [8.438, 3.956, 7.278], [10.395, 9.622, 12.396], [2.795, 9.296, 5.624], [2.705, 5.05, 12.409], [5.598, 9.187, 6.204], [10.324, 7.293, 11.397], [0.24, 7.899, 5.758], [0.674, 8.773, 11.202], [7.771, 3.092, 20.788], [3.842, 4.88, 19.166], [2.434, 6.526, 18.595], [9.098, 8.398, 19.122], [7.77, 10.093, 20.788], [3.932, 1.338, 21.285], [1.25, 1.826, 18.103], [1.267, 6.587, 22.38], [7.815, 1.34, 22.745], [10.299, 6.589, 20.986], [10.298, 3.089, 20.988], [8.001, 10.229, 18.67], [2.562, 4.838, 22.756], [1.267, 3.087, 22.381], [9.088, 6.718, 17.11], [8.353, 4.981, 14.959], [8.644, 4.838, 18.926], [7.814, 4.84, 22.743], [6.522, 3.087, 22.375], [6.539, 8.554, 18.525], [9.184, 4.838, 21.273], [2.662, 3.14, 18.724], [5.371, 1.464, 16.66], [5.162, 8.247, 16.996], [0.121, 1.338, 22.801], [1.445, 4.74, 18.32], [3.813, 8.506, 19.052], [5.375, 1.337, 22.806], [3.985, 6.592, 17.251], [4.271, 7.908, 15.003], [1.268, 10.087, 22.381], [0.12, 4.839, 22.802], [2.521, 6.591, 20.799], [6.42, 0.902, 18.329], [4.877, 4.772, 16.788], [6.814, 8.408, 15.85], [8.281, 4.399, 16.804], [10.297, 10.087, 20.989], [1.639, 9.061, 14.315], [3.615, 1.177, 19.234], [5.045, 10.088, 20.993], [6.521, 6.586, 22.374], [2.562, 1.341, 22.757], [5.374, 8.336, 22.806], [2.512, 10.041, 18.593], [9.185, 1.338, 21.273], [9.007, 1.35, 19.201], [2.52, 3.092, 20.798], [7.772, 6.591, 20.788], [7.8, 6.762, 18.672], [1.266, 8.312, 18.945], [2.562, 8.34, 22.754], [3.934, 8.337, 21.283], [6.501, 5.908, 17.437], [7.942, 9.796, 15.12], [5.374, 4.837, 22.806], [7.814, 8.339, 22.742], [4.726, 9.028, 12.13], [10.46, 8.293, 17.393], [0.403, 1.33, 16.29], [0.12, 8.336, 22.803], [5.045, 3.087, 20.993], [4.146, 2.932, 17.416], [6.522, 10.086, 22.375], [9.185, 8.337, 21.272], [6.073, 7.096, 13.158], [9.624, 2.893, 16.627], [9.978, 0.342, 14.619], [5.046, 6.587, 20.991], [3.932, 4.837, 21.284], [2.52, 10.094, 20.799], [1.37, 6.983, 16.795], [3.46, 6.267, 13.178], [1.202, 9.985, 16.99], [6.987, 5.207, 13.512], [5.225, 10.128, 19.093], [6.556, 3.359, 16.876], [5.02, 3.951, 10.867], [3.093, 8.838, 13.247], [2.387, 7.885, 15.479], [6.404, 2.018, 13.835], [8.775, 0.415, 12.372], [9.175, 3.624, 13.917], [7.228, 2.568, 19.073], [1.372, 5.113, 16.411], [9.028, 9.981, 16.958], [10.108, 2.88, 18.715], [4.298, 10.122, 17.069], [9.563, 8.389, 14.734], [8.527, 6.868, 15.282]]}, "structure_after_r2SCAN": {"cell_angstrom": [10.5, 10.5, 28.0], "elements": "O O O O O O Si O Si Si Si O O O O O Si Si Si O O O O O O Si Si Si O O O Si O O O O Si O O O O Si O O O O Si Si O O Si Si O O Si O O O O O Si Si Si Si O O O Si O O O Si O O Hf O O Hf O Hf O O O Hf O Hf O O O O Hf O Hf Hf Hf Hf O O O O O O Hf O O O Hf O Hf O O O O Hf O O Hf Hf O O O Hf O O Hf O Hf O O O Hf Hf O O O Hf Hf O O O O Hf O O O O Li Li O Li Li Li Li Li Li Li Li O Li O O Li", "tags": "101110011011010001010010011000100001011110010000100011110011111001010101211122122221221112212111211211222111121122221212211221122111221221112221111111111111111111", "positions_angstrom": [[3.878, 7.54, 9.932], [5.072, 6.774, 6.492], [5.299, 9.55, 9.777], [2.86, 4.39, 15.569], [6.452, 3.955, 11.769], [7.881, 7.636, 6.154], [1.552, 8.604, 6.497], [7.735, 10.271, 9.448], [3.119, 6.162, 9.618], [4.148, 9.952, 6.329], [0.057, 9.363, 13.983], [1.033, 5.182, 12.232], [2.979, 3.093, 6.399], [1.614, 2.155, 15.011], [3.766, 5.393, 8.221], [9.77, 1.144, 8.586], [4.413, 2.364, 6.63], [6.266, 8.49, 12.309], [8.202, 1.289, 8.99], [3.327, 5.007, 10.811], [1.189, 4.68, 7.981], [5.832, 3.13, 6.322], [2.274, 8.735, 11.416], [2.469, 7.542, 7.361], [9.342, 5.638, 5.433], [10.149, 5.62, 11.488], [3.879, 9.126, 10.631], [9.357, 4.074, 5.88], [6.7, 7.83, 8.346], [0.802, 9.751, 7.36], [1.515, 6.468, 9.58], [0.252, 5.694, 8.842], [4.373, 0.968, 5.782], [9.897, 6.681, 7.841], [2.63, 5.498, 5.898], [7.061, 8.124, 10.929], [3.447, 0.871, 8.783], [8.032, 2.462, 10.123], [0.433, 9.672, 9.843], [4.33, 2.206, 14.759], [8.202, 2.251, 12.779], [7.42, 2.819, 6.602], [1.883, 1.278, 8.6], [8.959, 4.638, 12.107], [0.444, 3.66, 5.792], [4.423, 2.023, 8.219], [1.805, 4.212, 6.524], [0.62, 0.262, 8.6], [7.21, 9.55, 13.086], [3.784, 10.035, 7.922], [9.432, 7.019, 6.301], [6.34, 7.835, 6.768], [2.905, 3.577, 13.046], [9.907, 5.024, 9.98], [6.739, 8.954, 9.561], [6.686, 0.891, 15.263], [8.34, 2.939, 5.194], [7.462, 1.465, 7.535], [5.254, 5.375, 14.821], [3.377, 0.241, 10.298], [2.942, 3.053, 14.633], [7.896, 3.304, 11.602], [4.69, 6.648, 14.016], [3.541, 6.37, 6.947], [8.438, 3.956, 7.278], [10.344, 9.569, 12.348], [2.795, 9.296, 5.624], [2.641, 4.999, 12.342], [5.598, 9.187, 6.204], [10.298, 7.266, 11.352], [0.24, 7.899, 5.758], [0.659, 8.748, 11.173], [7.616, 3.072, 20.627], [3.709, 4.853, 18.969], [2.256, 6.494, 18.427], [8.963, 8.381, 18.959], [7.616, 10.073, 20.628], [3.777, 1.318, 21.125], [1.095, 1.803, 17.958], [1.112, 6.567, 22.22], [7.66, 1.32, 22.585], [10.144, 6.569, 20.826], [10.143, 3.069, 20.828], [7.853, 10.217, 18.536], [2.407, 4.818, 22.596], [1.112, 3.067, 22.22], [8.901, 6.682, 16.961], [8.181, 4.975, 14.841], [8.524, 4.821, 18.795], [7.659, 4.82, 22.583], [6.367, 3.067, 22.214], [6.394, 8.537, 18.379], [9.03, 4.818, 21.112], [2.515, 3.094, 18.575], [5.236, 1.439, 16.53], [4.993, 8.238, 16.872], [-0.034, 1.318, 22.64], [1.283, 4.691, 18.208], [3.668, 8.489, 18.894], [5.22, 1.317, 22.646], [3.803, 6.59, 17.085], [4.164, 7.909, 14.867], [1.113, 10.067, 22.22], [-0.035, 4.819, 22.642], [2.366, 6.571, 20.638], [6.271, 0.875, 18.2], [4.715, 4.745, 16.72], [6.673, 8.396, 15.738], [8.12, 4.408, 16.685], [10.142, 10.068, 20.829], [1.547, 8.977, 14.27], [3.459, 1.15, 19.081], [4.89, 10.068, 20.833], [6.366, 6.567, 22.214], [2.407, 1.321, 22.597], [5.219, 8.317, 22.645], [2.35, 10.018, 18.427], [9.03, 1.318, 21.113], [8.864, 1.345, 19.037], [2.365, 3.072, 20.637], [7.617, 6.572, 20.627], [7.645, 6.759, 18.532], [1.122, 8.273, 18.757], [2.407, 8.32, 22.594], [3.779, 8.318, 21.123], [6.334, 5.872, 17.354], [7.81, 9.781, 15.039], [5.219, 4.818, 22.645], [7.659, 8.319, 22.582], [4.706, 9.025, 12.107], [10.301, 8.251, 17.2], [0.241, 1.322, 16.165], [-0.035, 8.317, 22.642], [4.89, 3.068, 20.833], [4.0, 2.881, 17.276], [6.367, 10.067, 22.215], [9.03, 8.318, 21.112], [6.012, 7.056, 13.089], [9.494, 2.921, 16.449], [9.861, 0.308, 14.478], [4.891, 6.567, 20.831], [3.777, 4.817, 21.124], [2.365, 10.074, 20.638], [1.174, 6.889, 16.64], [3.378, 6.224, 13.102], [1.025, 9.978, 16.851], [6.831, 5.156, 13.451], [5.056, 10.123, 18.944], [6.412, 3.334, 16.765], [5.017, 4.019, 10.727], [3.092, 8.986, 13.294], [2.248, 7.582, 15.256], [6.292, 2.0, 13.734], [8.856, 0.483, 12.487], [9.07, 3.59, 13.931], [7.121, 2.548, 18.886], [1.163, 4.999, 16.304], [8.892, 10.002, 16.832], [9.965, 2.924, 18.584], [4.15, 10.111, 16.929], [9.494, 8.352, 14.74], [8.344, 6.848, 15.138]]}, "run_times": ["melt and quench of 2 cells with the learned potential PET-MAD, 64 runs (162 atoms): 2,382 to 5,534 s each on 4 vCPUs (AMD EPYC, Intel Xeon).", "r²SCAN relaxation, 125 runs (162 atoms): 84 to 815 s each on 16 vCPUs (AMD EPYC, Intel Xeon).", "HSE06 single point, 4 runs (162 atoms): 413 to 590 s each on 16 vCPUs (AMD EPYC)."]}